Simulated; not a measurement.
{"formula": "NiPtAl", "space_group": "I4mm", "property": "optical response and colour of a metal", "method": {"name": "r²SCAN", "program": "dft", "known_error": "In our tests on 21 metals, its reflectance near 633 nm missed the measured one by 4 percentage points in the median, but by 19 to 28 in copper, TiN and AuAl₂, and in an earlier test by 38 in VN."}, "notes": ["The spectrum is that of independent particles, without local fields or spin–orbit coupling. The free electrons' damping isn't calculated, but taken as 0.1 eV. The transitions between bands are smeared by 0.1 eV, and their lifetimes, which would smooth peaks and dips, are left out.", "A reflectance is a flat surface's at normal incidence, and the colour is that of its mirror reflection in daylight. They and ε are means over polarisations. The film is free-standing and has that mean ε, and the sunlight is AM1.5G. The sphere is far smaller than the wavelength, and a value for a range is a mean over photon energy.", "The lowest plasmon is taken as the first energy at which ε₁ rises through zero with an ε₂ under 2, or under 5 if that zero is sharp. The strongest peak of energy loss can lie far higher. Over 8 eV ε₁ often grazes zero, so the plasmon can be many eV wide, and another zero could have counted. Its energy hasn't been tested against measurement."], "structure": {"cell": {"a": 2.868, "c": 9.404}, "sites": [["Ni", "2a", 0, 0, 0], ["Pt", "2a", 0, 0, 0.3114], ["Al", "2a", 0, 0, 0.6417]], "relaxed_in": "r²SCAN", "starting_structure": "a calculated one from the Alexandria database"}, "values": {"unscreened_plasma_energy_of_free_electrons_eV": 5.82, "least_unscreened_plasma_energy_over_polarisations_eV": 5.75, "polarisation_of_plasmon_and_onset": "none, as they are those of the mean ε", "lowest_plasmon_eV": 20.3, "interband_onset_eV": null, "reflectance_percent": {"450 nm": 43, "550 nm": 47, "633 nm": 54, "650 nm": 55}, "permittivity_at_633_nm": {"ε1": -4.1, "ε2": 12}, "interband_ε2": {"0.5 eV": 72, "0.75 eV": 46, "1 eV": 26, "1.25 eV": 22, "1.5 eV": 15, "2 eV": 11, "3 eV": 9.8, "5 eV": 6.6}, "plasmonic_quality_−ε1/ε2_at_633_nm": 0.35, "colour_CIELAB": {"L*": 75, "a*": 1, "b*": 5, "C*": 6}, "sunlight_absorbed_by_an_opaque_piece_percent": 37, "daylight_through_a_10_nm_film_percent": 36, "width_of_hyperbolic_range_eV": 0.0, "absorption_of_a_small_sphere_in_water_um2_per_um3": {"400 to 700 nm": 23, "700 to 1350 nm": 5.6}, "mean_interband_ε2_from_800_to_2500_nm": 35}, "ground_state": {"method": "r²SCAN", "program": "dft", "energy_above_hull_meV_per_atom": 112, "magnetic_order": "none"}, "notes_on_the_results": {"notes": ["The free electrons' plasma energy is 5.82 eV (5.8 across c and 6.0 along c). The mean ε₁ first rises through zero at 2.68 eV, but with an ε₂ of 9.9 that is too damped to count as a plasmon. The lowest zero that is sharp, or has little loss, is the plasmon at 20.30 eV.", "Up to 8 eV, the mean ε₂ of the transitions between bands has local peaks of 79 at 0.6 eV and 8.9 at 5.6 eV. It is already over 1 at 0.3 eV, the lowest energy that is looked at, so no onset is given. A clear window, in which it stays under 1 just above the plasmon, is looked for only where the plasmon lies under 5 eV.", "At 633 nm, depending on the polarisation, it reflects 55% across c and 51% along c, a contrast of 4 points.", "Between 0.5 and 5 eV, a small sphere of it in water absorbs with its most prominent peak at 4.96 eV, where its cross-section for each volume is 48 μm² per μm³ and ε is 0.62 + 7.3i for the polarisation that absorbs most. The sphere's plasmon needs ε₁ near −3.5 and a small ε₂.", "From 2.21 eV to 3.31 eV, ε₁ is negative for one polarisation and positive for another, and that is the widest of several such stretches. But to count as hyperbolic it has to be larger in size than ε₂ in both, and no such range is 0.05 eV wide. Within that stretch it comes nearest at 2.61 eV, where ε is −2.1 + 9.7i across c and 2.3 + 10i along c."]}, "run_times": {"this_property": ["r²SCAN single point with independent-particle optics (3 atoms, 1,728 k-points, 44 bands, k·p interpolation between the k-points): 54 s on 4 vCPUs (Intel Xeon)."]}}